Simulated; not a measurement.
{"formula": "YOs2", "space_group": "P6_3/mmc", "property": "relaxed structure and ground state", "method": {"name": "HSEsol", "program": "dft", "in_general": "The crystal is relaxed with density functional theory in a plane-wave PAW code, using HSEsol, a hybrid of PBEsol with a quarter of exact exchange at short range, with spin. DFT starts from a learned potential's guess (PET-MAD or PET-OMat) where that lies near the starting structure, and from the starting structure too where the guess goes far. A few collinear magnetic orders are tried wherever a moment survives, and the relaxation keeps the starting symmetry unless such an order lowers it. All this is at 0 K, for perfectly ordered crystals, without zero-point energy, spin–orbit coupling, a Hubbard U or long-range dispersion forces. Here r²SCAN relaxes each crystal first and searches its magnetic orders. HSEsol then relaxes it again on a coarser k-mesh, and its energy is corrected to the usual mesh by the change that r²SCAN shows between the two. In HSE06, where we tested it, that leaves an error of about 2 meV per atom in an insulator, and up to 20 in a metal. Where both functionals give a crystal no moments and a gap of over 0.15 eV, and r²SCAN shows that the coarser mesh displaces its structure, that is corrected in the same way.", "caveats": ["HSEsol keeps HSE06's screening length, which HSE06's authors chose partly by its agreement with 13 solids' measured band gaps."]}, "notes": ["HSEsol began from r²SCAN's result, and ran on a coarser k-mesh. Its energy is corrected to the usual mesh by the change that r²SCAN shows between the two, which in a metal leaves it uncertain by 5 to 20 meV per atom."], "values": {"volume_Å3_per_atom": 17.35, "density_g_per_cm3": 14.98, "formation_energy_eV_per_atom": -0.271, "band_gap_eV": 0.0, "magnetic_order": "ferromagnetic", "net_spin_moment_μB_per_formula_unit": 0.29, "largest_atomic_spin_moment_μB": 0.17}, "structure": {"cell": {"a": 5.194, "c": 8.911}, "sites": [["Y", "4f", "1/3", "2/3", 0.0654], ["Os", "2a", 0, 0, 0], ["Os", "6h", 0.8294, 0.6588, 0.25]], "relaxed_in": "HSEsol", "starting_structure": "a calculated one from the Materials Project", "before_relaxation": {"space_group": "P6_3/mmc", "cell": {"a": 5.278, "c": 8.931}, "sites": [["Y", "4f", "1/3", "2/3", 0.0657], ["Os", "2a", 0, 0, 0], ["Os", "6h", 0.8288, 0.6576, 0.25]]}}, "notes_on_the_results": {"notes": ["Relaxed YOs₂: space group P6_3/mmc, 12 atoms in the primitive cell, 17.35 Å³ per atom, 14.98 g/cm³", "Neighbours: Y has 12 Os (3 at 3.05, 6 at 3.07 and 3 at 3.17 Å) and 4 Y (3 at 3.22 and 1 at 3.29 Å). Os1 has 6 Os at 2.71 Å and 6 Y at 3.05 Å [icosahedron]. Os2 has 6 Os (2 at 2.54, 2 at 2.66 and 2 at 2.71 Å) and 6 Y (4 at 3.07 and 2 at 3.17 Å) [icosahedron].", "Formation energy: −0.271 eV per atom, from hcp Y (space group P6_3/mmc, ferromagnetic in the lowest state that our search found in HSEsol, unlike the real metal) and hcp Os (space group P6_3/mmc).", "Magnetism: ferromagnetic, with a net moment of 0.29 μB per formula unit (μ₀M = 0.065 T). The moments within atomic spheres, whose radii are about 0.4 of each atom's shortest bond and so grow with it, are Os1 0.03, Os2 0.17 μB. r²SCAN gives smaller moments or none. These came from a start with parallel high spins in HSEsol, which ended 3 meV per atom below its run from r²SCAN's state, before any atom moved. Opposed spins of that size weren't tried, so they may lie lower.", "r²SCAN had relaxed the crystal to 17.87 Å³ per atom.", "Band gap (HSEsol): none, so it is a metal."]}, "run_times": {"this_calculation": ["r²SCAN single point, 18 runs (12 atoms): from 4 s (75 k-points) to 38 s (196 k-points, spin-polarised, light settings) on 4 vCPUs, summing to 6.2 min.", "r²SCAN single point, 7 runs (spin-polarised): from 10 s (12 atoms, 196 k-points, light settings) to 28 s (24 atoms, 96 k-points, light settings) on 16 vCPUs (AMD EPYC), summing to 2.2 min.", "r²SCAN relaxation, 2 runs (12 atoms, 245 k-points, spin-polarised, 6 steps): 18 s each on 16 vCPUs (AMD EPYC).", "HSEsol single point, 3 runs (12 atoms, 75 k-points): from 68 s to 4.9 min (spin-polarised) on 16 vCPUs (AMD EPYC), summing to 8.1 min.", "HSEsol relaxation, 2 runs (12 atoms, 75 k-points): 6.2 min (6 steps) and 10 min (spin-polarised, 7 steps) on 16 vCPUs (Intel Xeon).", "Together these used 7.7 vCPU-hours."]}}